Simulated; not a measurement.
{"formula": "Sc5HfC4", "space_group": "C2/m", "property": "magnetic moments under pressure", "method": {"name": "r²SCAN, from cells of slightly less and more volume with the shape and atoms relaxed, at 0 K", "program": "dft", "known_error": "In our tests of r²SCAN on three strongly magnetic metals, the net moment's fall with pressure was within 12% of the measured one in two of them, but three times too small in YFe₂, and in 29 crystals whose d ln m/d ln V was 1 or more, another meta-GGA found no magnetic order in half, and typically differed by a factor of two in the rest."}, "notes": ["The values leave out spin–orbit coupling.", "The remaining notes are on the crystal's structure and ground state.", "r²SCAN can give a metal moments that are too large, or that the real one lacks, and can choose the wrong order."], "structure": {"cell": {"a": 14.425, "b": 3.318, "c": 6.661, "beta": 102.85}, "sites": [["Sc", "2a", 0, 0, 0], ["Sc", "4i", 0.3327, 0, 0.6442], ["Sc", "4i", 0.3413, 0, 0.1918], ["Hf", "2c", 0, 0, 0.5], ["C", "4i", 0.1667, 0, 0.587], ["C", "4i", 0.4993, 0, 0.752]], "relaxed_in": "r²SCAN", "starting_structure": "a calculated one from the Alexandria database"}, "values": {"log_moment_slope_with_log_volume": 0.23, "hydrostatic_bulk_modulus_GPa": 118}, "ground_state": {"method": "r²SCAN", "program": "dft", "energy_above_hull_meV_per_atom": 20, "magnetic_order": "ferromagnetic", "kind_of_order_is_decided_in_this_method": false}, "notes_on_the_results": {"notes": ["With 2% less and more volume (steps of 0.02 in ln V), and the shape and atoms relaxed, in the same magnetic order, the pressure changes by +2.45 and −2.25 GPa, which is a bulk modulus of 118 GPa. Each 1% of volume changes a by 0.30%, b by 0.29% and c by 0.40%, and the angles too.", "The integral of the spin density's size, which is 0.13 μB per atom, changes by −0.44% when squeezed and by +0.49% when stretched, so d ln m/d ln V is 0.23. The net moment changes by −0.007 and +0.009 μB per formula unit."]}, "run_times": {"this_property": ["r²SCAN relaxation in a fixed cell, 7 runs (10 atoms, 648 k-points, spin-polarised): from 33 s (2 steps) to 66 s (4 steps) on 16 vCPUs (AMD EPYC), summing to 5.5 min."]}}